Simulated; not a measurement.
{"formula": "K3MnCrO8", "space_group": "R3m", "property": "effective masses", "method": {"name": "r²SCAN without spin–orbit coupling or phonons, as the bare bands' conductivity masses, averaged over each edge's carriers at 300 K", "program": "The DFT code and BoltzTraP2 26.3.1"}, "notes": ["A carrier's mass is the harmonic mean over directions.", "The distance to the next band is the least at one k-point, among the states within 0.1 eV of the edge.", "Values are capped at 50 mₑ. A heavier mass is only rough, and the interpolation's noise can make it far too light.", "Coordinates of k are in the reciprocal axes of the conventional cell."], "caution": "Some of these results are doubtful; see the notes after them.", "structure": {"cell": {"a": 5.755, "c": 21.16}, "sites": [["K", "3a", 0, 0, 0], ["K", "3a", 0, 0, 0.1935], ["K", "3a", 0, 0, 0.4054], ["Mn", "3a", 0, 0, 0.6066], ["Cr", "3a", 0, 0, 0.7921], ["O", "3a", 0, 0, 0.5316], ["O", "3a", 0, 0, 0.8696], ["O", "9b", 0.1547, 0.8453, 0.7653], ["O", "9b", 0.1821, 0.8179, 0.2984]], "relaxed_in": "r²SCAN", "starting_structure": "a calculated one from the Materials Project"}, "values": {"electron_mass_mₑ": 35, "electron_masses_by_direction_mₑ": {"in the ab plane": 25, "along c": "over 50"}, "electron_density_of_states_mass_mₑ": 32, "effective_density_of_conduction_states_at_300_K_per_cm3": 4.6e+21, "conduction_bottom_at": "zone-boundary point k = (0.5, 0, 0.5)", "distance_to_the_next_conduction_band_eV": 0.0, "hole_mass_mₑ": 3.7, "hole_masses_by_direction_mₑ": {"in the ab plane": 2.5, "along c": "over 50"}, "hole_density_of_states_mass_mₑ": 5.7, "effective_density_of_valence_states_at_300_K_per_cm3": 3.4e+20, "valence_top_at": "Γ", "distance_to_the_next_valence_band_eV": 0.03}, "ground_state": {"method": "r²SCAN", "program": "dft", "energy_above_hull_meV_per_atom": 8, "magnetic_order": "none"}, "notes_on_the_results": {"notes": ["Electrons, whose edge lies at the zone-boundary point k = (0.5, 0, 0.5): 24.8 mₑ in the ab plane and 250 along c, with a harmonic mean of 35.4. Their density-of-states mass, with all bands and valleys, is 32.1 mₑ. At the edge's own wavevector, the next band lies 0.18 eV higher. Among the states within 0.1 eV of the edge, that vertical distance falls to zero.", "Holes, whose edge lies at Γ: 2.50 mₑ in the ab plane and 98 along c, with a harmonic mean of 3.70. Their density-of-states mass, with all bands and valleys, is 5.65 mₑ. At the edge's own wavevector, the next band lies 0.16 eV lower. Among the states within 0.1 eV of the edge, that vertical distance falls to about 0.03 eV.", "The gap of these bands, 1.07 eV, is well under HSE06's with spin–orbit coupling, 2.05, so their edges may be other states than the real ones, or have other shapes.", "The remaining notes are on the crystal's structure and ground state.", "At its size, the gap in r²SCAN is typically 20 to 40% too narrow, by our tests, and can be under half the real one."], "on_the_method": {"known_error": "We have no test on bands as narrow as its electrons' and holes', whose masses depend strongly on the functional, and whose real carriers often hop as small polarons."}}, "run_times": {"this_property": ["r²SCAN single point with band energies, 2 runs (13 atoms, 4×4×4 k-mesh): 6 s (bands at 1 k-point) and 20 s (bands at 32 k-points) on 4 vCPUs (AMD EPYC).", "r²SCAN single point with band energies, 3 runs (13 atoms, 4×4×4 k-mesh): from 14 s (bands at 320 k-points) to 20 s (bands at 147 k-points) on 16 vCPUs (AMD EPYC), summing to 50 s.", "BoltzTraP2, band interpolation and Boltzmann transport (13 atoms, 5 bands, 139 irreducible k-points): 5 s on 4 vCPUs (AMD EPYC).", "Together these used 15 vCPU-minutes."]}}